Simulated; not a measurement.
{"formula": "Sc2Cu3Ga4", "space_group": "Cmce", "property": "Bader charges", "method": {"name": "r²SCAN, with Bader's analysis of the density", "program": "our DFT code", "known_error": "In our tests on over 100 crystals, our DFT code's and VASP's mean charges of an element differed by 0.01 e in the median, and by about 0.3 e at most, in perchlorates, where our DFT code's match a calculation with all the electrons."}, "notes": ["Sites are numbered by element in the order of the structure's list, and are given only where an element's atoms differ by 0.05 e or more.", "A Bader charge is not an oxidation state: in a salt it's usually smaller, and in an alloy it also counts how the atoms share the space.", "Our own script averages the atoms' charges, and gives any maximum of the density on a bond between two like atoms of a non-metal or metalloid to those atoms.", "Electrons between the atoms, as in an electride, count as an atom's unless the density has a maximum there."], "values": {"mean_charges_e": {"Sc": 1.52, "Cu": -0.52, "Ga": -0.37}, "charges_of_unlike_sites_e": {"Cu1": -0.57, "Cu2": -0.5, "Ga1": -0.48, "Ga2": -0.26}, "mean_basin_volumes_Å3": {"Sc": 11.8, "Cu": 15.3, "Ga": 17.5}}, "structure": {"cell": {"a": 5.375, "b": 14.434, "c": 7.209}, "sites": [["Sc", "8f", 0, 0.1053, 0.4008], ["Cu", "4a", 0, 0, 0], ["Cu", "8e", 0.25, 0.2634, 0.25], ["Ga", "8e", 0.25, 0.4355, 0.25], ["Ga", "8f", 0, 0.1762, 0.0177]], "relaxed_in": "r²SCAN", "starting_structure": "a calculated one from the Alexandria database"}, "ground_state": {"method": "r²SCAN", "program": "our DFT code", "energy_above_hull_meV_per_atom": 41, "magnetic_order": "none"}, "run_times": {"this_property": ["Our DFT code, r²SCAN single point with Bader charges (18 atoms, 320 k-points): 24 s on 16 vCPUs (AMD EPYC)."]}}